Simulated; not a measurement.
{"formula": "CuMg2GaSe4", "space_group": "I-42m", "property": "point defect", "of": {"defect": "Al on Mg's site"}, "method": {"name": "HSE06 supercell at one k-point, with the atoms held where r²SCAN left them after a search in PBEsol, and corrected for its size", "program": "VASP 6.6.1, with our DFT code for the band gap and the permittivities, and pydefect 0.10.1 for the correction"}, "notes": ["Charges from +1 to −1 were calculated, in a supercell of 48 atoms whose images lie 10.8 Å apart. There, at one mean-value k-point, away from Γ, VASP relaxed ten defect structures with PBEsol, and then, with r²SCAN, the best at each charge that the defect held. A relaxation stops, often at its first step in the second functional, once it is predicted to gain under 4 meV more in the first or 8 meV in the second, and that gain is counted. One that runs out of steps may have up to 50 meV left. The size correction (after Kumagai and Oba) uses a static permittivity of 8.4 to 8.6 by axis.", "Only the nearest neighbours are listed, so longer bonds may be left out.", "A shallow level's depth isn't the hybrid's own, since the model takes its mass and permittivity from the study in r²SCAN.", "The remaining notes are on the crystal's structure and ground state.", "r²SCAN puts Cu's and Ag's filled d levels too high, so such a compound's gap is typically 0.6 to 1.1 eV too narrow, and can close."], "structure": {"cell": {"a": 5.779, "c": 11.509}, "sites": [["Cu", "2a", 0, 0, 0], ["Mg", "4d", 0, 0.5, 0.25], ["Ga", "2b", 0, 0, 0.5], ["Se", "8i", 0.2481, 0.2481, 0.3837]], "relaxed_in": "r²SCAN", "starting_structure": "a calculated one, made by putting other elements into a structure from the Materials Project or the Crystallography Open Database and relaxing it with the learned potential PET-OMat"}, "values": {"host_band_gap_eV": 2.21, "stable_charges": [1, 0], "further_charges_may_be_stable": true, "transition_levels": [{"charges": "+1/0", "above_valence_band_eV": 2.18, "below_conduction_band_eV": 0.03, "kind": "shallow donor"}]}, "ground_state": {"method": "r²SCAN", "program": "our DFT code", "energy_above_hull_meV_per_atom": 30, "magnetic_order": "none"}, "notes_on_the_results": {"notes": ["VASP then ran HSE06 on three of the defect's structures and on the perfect cell, with the atoms held. Those are the states that were stable in r²SCAN or might become so, and the hybrid hasn't tested any other charge. The valence-band top is the perfect cell's highest level, moved by r²SCAN's step from its k-point to the true top, and the gap of 2.2 eV is HSE06's by our DFT code.", "As the Fermi level rises through the gap, the defect's charge goes from +1 to 0. (+1/0) is shallow: no deeper state of its electron was found, and a hydrogen-like model with a calculated band mass of 0.18 free-electron masses binds it by roughly 0.034 eV. No negative state was found to be stable in the gap (but no starting structure put a second electron into the first one's distortion).", "Counting from the valence-band top, the study from r²SCAN's energies, in the same gap, has (+1/0) at 2.12 eV. That study's energy at a charge of 0 isn't plain r²SCAN's, whose self-interaction tends to spread a carrier. The trapped electron's energy is taken from its orbital, as calculated in the same structure without that carrier. Not all of that study's levels are settled.", "At a charge of +1, it has 4 Se at 2.43 Å, where Mg had 4 Se at 2.56 Å."], "on_the_method": {"known_error": "Twenty donors' levels were 0.13 eV from measured ones on average, but the eight deeper than 0.1 eV were 0.3 off and the worst 1.2."}}, "run_times": {"this_property": ["Our DFT code, r²SCAN single point (8 atoms, 75 k-points): 12 s on 4 vCPUs (Intel Xeon Platinum 8488C).", "Our DFT code, HSE06 single point with band energies (8 atoms, 75 k-points, bands at 2 k-points): 62 s on 16 vCPUs (AMD EPYC).", "Our DFT code, r²SCAN single point with band energies (8 atoms, 5×5×5 k-mesh, bands at 4 k-points): 7 s on 4 vCPUs (Intel Xeon 6975P-C).", "Our DFT code, r²SCAN DFPT Γ-point phonons, permittivity and Born charges with their ground state (8 atoms, 147 k-points, further k-points of its own for the field's response): 2.2 min on 4 vCPUs (Intel Xeon 6975P-C).", "pydefect, finite-size charge corrections, 15 runs: 1 to 3 s each on 4 vCPUs, summing to 28 s.", "Its runs, timed or not, include those on the perfect crystal, and the semilocal search for the defect's structures."]}}